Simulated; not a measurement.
{"film": "Rh", "face": "Rh(100)", "precursor": "Rh(hfac)(CO)2", "co_reactants": ["Si2H6"], "abbreviations": {"Hhfac": "hexafluoroacetylacetone (enol), C5H2O2F6", "hfac": "hexafluoroacetylacetonate, C5HO2F6"}, "about": "A calculated cycle of thermal atomic layer deposition (ALD), in growth on one face of the film itself, so it says nothing of nucleation on another material. Its values are calculated, and use a measurement only where they say so. The precursor and the process may never have been tried, and volatility wasn't calculated. * marks an adsorbed species, (g) a gas and (s) a solid. Formulas show which atoms are joined, and no multiple bonds.", "caveat": "In rev-vdW-DF2's tests of this slab with Cl, CO and an adatom, a finer k-mesh than the energies' moved an energy of adsorption by up to 0.01 eV (0.6%), a wider cell (where the site was the same) by 0.007 eV (0.4%), and more held layers by 0.02 eV (1.1%), where the percentages are of those energies' mean size.", "series": ["Thermal ALD on Rh(100) with Si2H6, in which the metal's precursor changes", "Thermal ALD on Rh(100) from Rh(hfac)(CO)2, in which the co-reactant changes", "Thermal ALD from Rh(hfac)(CO)2 and Si2H6, in which the film or its face changes"], "conditions": "Rh(hfac)(CO)2 at 10 Pa for 2 s, then Si2H6 at 100 Pa for 10 s, each followed by 5 s in vacuum.", "method": {"slab": "The slab was cut from the crystal at rev-vdW-DF2's lattice (a = 3.811 Å), and is 7.6 Å thick, with its lowest 60% of atoms held. In rev-vdW-DF2 its surface energy is 14% above that of the lowest face that was tried, (111).", "dft": "Plane-wave PAW DFT in our DFT code. Each adsorbed fragment and each step was calculated alone on a slab about 11 to 14 Å wide. Learned potentials proposed poses and paths, and rev-vdW-DF2 gave the structures and the adsorbates' harmonic vibrations. r²SCAN+rVV10, optB88-vdW and RPBE are single points on those. optB88-vdW is close kin to rev-vdW-DF2, so their agreement shows little. RPBE has no dispersion, and can leave a molecule unbound on those structures, which acts as a false barrier to its landing, so its kinetics means little for bulky precursors.", "network": "The steps were listed by rule: the loss of each ligand, the scissions of small fragments, chosen transfers of H and of ligands, and the ways to volatile products. A step outside that list may be faster. A metal complex or silane that any of our cycles doses is taken only in the pose in which it lands, even where a step makes it on the face. Some have a form that is lower by 0.2 to about 2 eV, so such a step can be far too slow. A larger ligand breaks down only by the one or two routes that a rough search with the learned potential PET-MAD found easiest, and takes H in one order. That choice matters: for one Ru precursor, adding other cycles' carbon fragments cut the growth 7 to 600 times, and the precursor's own deposition thousands of times.", "rates": "Harmonic transition-state theory, on the adsorbates' own modes less a saddle's lowest, with those under 50 cm⁻¹ raised to that, and ideal gases with their full entropy. There's no tunnelling, and equivalent paths count once. Diffusion and a molecule's landing in its adsorbed state are assumed to have no barrier. An atom joins or leaves a solid, with no barrier, as a bare adatom. On a flat face a lone one usually lies well above the solid, so the last ligand may leave more easily at a real step or island. A metal atom can also do so with one of the face's O, as at a kink, and in a further run with one halogen. Either can give etching, which may or may not be real. Where DFT's layers of a compound film's own elements, or of Al or Zn, gather into islands, atoms also pass straight between those and the solids, which can speed etching as well as growth, though a step's values are a lone adatom's. Other atoms first have to leave theirs.", "simulation": "Our own mean-field rate equations, with 15 sites a nm² and nothing fitted to measurements, ran from the clean face for up to 100 cycles. Residues can go on building up for thousands, so even a growth that isn't marked as still changing may later fall, or stop. By-products never return, one with a metal, Si or B but no C or H leaves no faster than its vapour pressure in that functional allows (where it isn't also a reactant, and the calculated solids and 100 Pa of O2 can make it up; RPBE's is often many powers of ten above the others', and can give false etching), and the face keeps its structure. In a cycle, residues stay on top and block the face, and a solid that their chemical potentials favour is only noted. The precursor was also run by itself, on the steps that all its cycles on this face share, and once more with its metal's carbides, nitrides, oxides and phosphides free to grow and one atomic layer of the film within reach. Any carbon of its own can also become graphite, with no barrier, in a third such run, and in no other. In those three its own O, and its N except on a nitride, are crowded as its other fragments are. No other solid has a surface of its own, so the model can miss the growth of an oxide that ends a real window. The cycles ended sooner only where they repeated exactly, or were very slow to integrate. Any others are marked as still changing if their deposit varied by over 5% plus 0.005 atoms a nm² in the last 30, unless they swing. A swing's mean can depend on the time steps. Si or B that nothing takes up stays adsorbed, so its dose limits itself by assumption. Bare foreign adatoms that are under 1e-20 a site name no solid, unless the face also holds islands of them, or bare carbon chains.", "crowding": "A fragment's binding weakens as in DFT's layers of it, or of one with the same two or more atoms other than H, and steeply beyond the densest, which a small cell can make too sharp for a large ligand. Any other, and NH3, is raised by the layer's spreading pressure times its van der Waals footprint, and if it's volatile by at most its binding. Any attraction in DFT's layers is left out, unless single atoms gather into islands. A gas with a calculated vapour pressure counts as volatile above 1e-4 Pa, a sharp switch that can itself start or stop the growth. Only this cycle's own layers lend their curves, so another cycle on this face may crowd the same fragment differently. A molecule that may lie on top of the layer takes almost no room, so one that evaporates slowly can pile up past a layer. A metal complex's saddle is raised as its reactants are, and any other by the mean of its two sides. There are no hydrogen bonds between unlike species, so NH3 and H2O are hindered too much. In 5678 of our rev-vdW-DF2 calculations of a fragment or a saddle in a layer of another, made after this rule was chosen, the mean rise was 0.52 eV, and 0.80 eV by this rule, whose mean error was 0.50 eV (77% of the rises' mean size). 40% of those layers were of O, CO, Cl or F, and 75% on pure metals. A full layer can jam, since a step's products need their whole size in it, which can give a false lack of growth. Growth can be very sensitive to those sizes: making one residue 7% smaller cut one cycle's a hundredfold, and giving fragments that differ only in H their own sizes, in place of one, moved some onsets by over 200 K, in several functionals alike. The model also assumes that H crowds only H, that bare metal atoms crowd only each other, that a co-reactant's own O, N, halogen, Si, B, Al or Zn species crowd only each other (but for O beside a halide or oxide precursor), and that all the rest crowd each other. In DFT's layers those groups do crowd each other. The assumption stands in for a real layer's defects and for reactions on top of it, so the groups' amounts can add up to more than a real face holds. One further run has a single group. Where a layer was calculated in two cells, and its lone fragment binds more strongly in the wider one than in the narrower, that gain is left out, as is any smaller repulsion."}, "checks_against_measurements": ["This model missed our pass mark against published processes (70% of each outcome right, and temperatures within 50 K, better than guessing their median and 75% in order). So did an earlier version, whose cases guided its changes. It ran at its own doses, on flat faces, and is fitted to no case, but wasn't built blind to any. Growth counted, self-limited or not, at any temperature that the paper tried, unless one foreign solid stayed favoured. The figures are rev-vdW-DF2's. Its new cases are too few for a pass. Of 6 processes that grew the metal, it grew it in 3, but all of those are just old cases with one more dose. In 6 that grew an oxide or a nitride, it grew no metal, but nothing else either. For 7 precursors, its temperatures of decomposition were a mean 219 K from the published ones (42% of the absolute temperature; +162 K with its sign), or 120 K (23%; +40 K) if their carbon can become graphite, against 85 K for guessing their median. Many of the published ones are only upper bounds, and one is disputed. On the old cases, which are no test of the changes, it grew the metal in 19 of the 24 that did (RPBE in 4, and rev-vdW-DF2 in 2 if every adsorbate crowds every other), and wrongly in 3 of the 11 that didn't. It was off by 78 K (16%; +58 K) in 18 lowest reported temperatures of growth, against 47 K for guessing, and by 267 K (50%; +255 K) in 8 of decomposition, or 126 K (24%; +37 K) with graphite, against 86 K. Temperatures outside 50 to 650 °C count as those ends, and without graphite 9 of the 15 precursors didn't decompose below 650 °C. Most of the processes that grew the metal burn the ligands of Ru, Rh or Ir, and none confirms the model's growth from a chloride, or of a silicide or an aluminide.", "The model also missed our pass mark on published processes for Co, Cu, Ni, Pt, W and four nitrides, with no silicide or aluminide among them. They were listed beforehand, but the model was then changed after runs on closely related cycles, and a few weren't calculated. In rev-vdW-DF2 it grew the metal in 13 of 15 that did (7 if every adsorbate crowds every other, and 4 in RPBE), though two of those were only a Cu precursor's own decomposition. The count stayed at 13 until more of nitrogen's steps were added, which made it 14, but that came after these results had been seen, so the gain is no test. It grew the metal in just 2 of 12 more that had been set aside as poorer tests. It grew a conducting nitride in 2 of 10 that did, and only from 450 °C. Of 28 that gave an oxide, another nitride or nothing, it wrongly grew the conductor in 11 (4 with that crowding), and nothing in 14. With O₂ or O₃ as the only co-reactant, all 12 processes of Co, Cu, Ni and W really gave oxides, but it gave the metal in 7. It was off by a mean 122 K (23% of the absolute temperature; +89 K with its sign) in 11 lowest reported temperatures of growth, most of all on the nitrides, against 79 K for guessing their median. In 11 temperatures of decomposition, many only bounds and none on Cu or Ni, it was off by 264 K (51%; +264 K), or 135 K (26%; +84 K) with graphite, against 66 K. Those figures count as 650 °C the 2 that didn't grow below that, and the 7 that didn't decompose (1 with graphite).", "Against the tabulated enthalpies of 26 whole reactions of 12 precursors (halides, carbonyls and RuO₄), for each molecule of precursor, the mean absolute error was 1.57 eV (47% of the mean size) in rev-vdW-DF2, 1.59 (47%) in r²SCAN+rVV10, 1.94 (57%) in optB88-vdW and 1.76 (52%) in RPBE. Every one was too far uphill in every method, so the methods' spread doesn't show this error. VASP repeated three of them in all but RPBE, and was a further 0.05 to 0.36 eV uphill (2% to 13% of the error). In rev-vdW-DF2, 93 differences between them of over 0.3 eV (5.1 on average) were 15% off, and 95% had the right sign. So rev-vdW-DF2 missed our pass mark (0.5 eV and 15%). For 3 that burn two precursors' ligands, the mean absolute error was 5.53 eV (8.9% of the mean size) in rev-vdW-DF2, 4.46 (7.1%) in r²SCAN+rVV10, 5.67 (9.1%) in optB88-vdW and 4.88 (7.8%) in RPBE. So rev-vdW-DF2 missed our pass mark (the same).", "Against 15 barriers of small molecules on Ru, Rh, Ir and NiAl, derived from measurements (three are those of functionals that match molecular beams, one of them RPBE), the mean absolute error was 0.41 eV (46% of the mean size) in rev-vdW-DF2, 0.50 (55%) in r²SCAN+rVV10, 0.35 (39%) in optB88-vdW and 0.16 (18%) in RPBE. On average rev-vdW-DF2 put the 7 from the gas 0.56 eV (77%) too low, the 5 splittings on the surface 0.29 eV (31%) too low and the 3 recombinations 0.28 eV (22%) too high. In rev-vdW-DF2, 29 differences between them of over 0.2 eV (0.87 on average) were 58% off, and 86% had the right sign. So rev-vdW-DF2 missed our pass mark (0.2 eV and 25%, with differences under 50% off and 85% right in sign). RPBE met it. Trends between faces are barely tested. No measured case had a halogen, a precursor or a large ligand, or was on Mo or a silicide.", "Against 9 binding energies of H, O and small molecules on Ru, Rh and Ir, derived from measurements, the mean absolute error was 0.33 eV (29% of the mean size) in rev-vdW-DF2, 0.49 (43%) in r²SCAN+rVV10, 0.33 (29%) in optB88-vdW and 0.29 (25%) in RPBE. In rev-vdW-DF2, all of them were too strong. RPBE's error is mostly that of NH₃ and two alkanes, which it binds too weakly or not at all. In rev-vdW-DF2, 7 differences between them of over 0.2 eV (0.61 on average) were 25% off, and 100% had the right sign. So rev-vdW-DF2 missed our pass mark (0.2 eV and 25%, with differences under 50% off and 85% right in sign). Trends between faces are barely tested. No measured case had a halogen, a precursor or a large ligand, or was on Mo or a compound."], "this_network": {"fragments": 75, "steps": {"with a saddle": 95, "with no saddle on their lowest proposed path": 3, "with an estimated top": 1, "dropped, since a fragment of theirs falls apart by itself": 7}, "layers": 14}, "how_steps_are_given": "Each functional's list is the reaction energy and the barrier (electronic, in eV), and log10 of the rate constant per second at 200, 300 and 400 °C. All are for the bare face, and count from reactants that lie apart, so crowding changes them. A rate is the constant times each reactant's coverage, and a landing's is for one site at its dose's pressure. The bonds and the prefactor are rev-vdW-DF2's, and the prefactor goes with the electronic barrier at 300 °C. The lists of fastest steps rank only scissions, chosen transfers and desorption, and not additions or most other reverse steps, which may be faster.", "cycle": {"simulation": "rev-vdW-DF2's at 400 °C", "outcome": "no growth of Rh, with solid RhSi favoured", "route": "A closed route for one unit of film, which doesn't run at any useful rate. It's pieced together from the commonest steps in any of that simulation's cycles, with a preference for taking up a co-reactant and for ordinary by-products.", "net": {"reaction": "Rh(hfac)(CO)2(g) + 1/2 Si2H6(g) → Rh(s) + SiH3OC(CF3)(CHC(CF3)(O))(g) + 2 CO(g)", "electronic energy, and free energy at 200, 300 and 400 °C with each gas at 1 bar, in eV": {"rev-vdW-DF2": [0.88, -0.28, -0.51, -0.73], "r²SCAN+rVV10": [0.97, -0.19, -0.42, -0.64], "optB88-vdW": [0.84, -0.32, -0.54, -0.77], "RPBE": [1.16, -0.01, -0.23, -0.45]}, "agreement": "The functionals agree on the sign at 300 °C, where they differ by up to 0.31 eV, or 73% of its mean size.", "by_other_methods": {"about": "Enthalpy at 298 K, partly from measurement. The gases and the solid's free atoms are in each method, in Gaussians, with rev-vdW-DF2's vibrations. The atoms condense by their elements' measured enthalpies of sublimation (CRC Handbook, 2000), and a compound forms from its elements in rev-vdW-DF2. It has no spin–orbit coupling, whose lowering of a heavy atom would put deposition further downhill. No rate or simulation uses it. Against the tabulated enthalpies of 12 reductions of gaseous halides and oxides by H₂, the mean absolute error was 0.46 eV (20% of the mean size) in ωB97M-V, 0.55 (23%) in ωB97M(2) and 0.35 (15%) in CCSD(T). So ωB97M-V missed our pass mark (0.5 eV and 15%). On the 26 reactions by which the slabs' methods were checked, the mean absolute error was 0.72 eV (21% of the mean size) in ωB97M-V, 0.85 (25%) in ωB97M(2) and 0.32 (9.4%) in CCSD(T). On the 3 that burn ligands, the mean absolute error was 1.68 eV (2.7% of the mean size) in ωB97M-V, 1.68 (2.7%) in ωB97M(2) and 0.32 (2.1%) in CCSD(T) (on the 1 that gave a value). No scored case had Rh or Ir.", "enthalpy_at_25_°C_eV": {"CCSD(T)": 0.03, "ωB97M-V": -0.39, "ωB97M(2)": 0.23}}}, "doses": [{"dose": "Rh(hfac)(CO)2", "sum": "Rh(hfac)(CO)2(g) + 1/4 Si* + 3/4 F* → Rh(s) + 1/4 SiH3OC(CF3)(CHC(CF3)(O))(g) + 3/2 CF3CO* + 2 CO(g) + 3/4 CF*", "steps": [{"step": "Rh(hfac)(CO)2(g) → Rh(hfac)(CO)2*", "rev-vdW-DF2": [-4.26, 0.0, 3.6, 3.6, 3.5], "r²SCAN+rVV10": [-5.2, 0.0, 3.6, 3.6, 3.5], "optB88-vdW": [-4.24, 0.0, 3.6, 3.6, 3.5], "RPBE": [-1.37, 0.0, 3.6, 3.6, 3.5]}, {"step": "Rh(hfac)(CO)2* → Rh(hfac)(CO)* + CO*", "rev-vdW-DF2": [-0.08, 0.22, 10.6, 11.0, 11.3], "r²SCAN+rVV10": [-0.05, 0.2, 10.8, 11.2, 11.5], "optB88-vdW": [-0.08, 0.21, 10.7, 11.1, 11.4], "RPBE": [-0.2, 0.19, 10.9, 11.3, 11.5], "bonds_at_the_saddle": "Rh–C 2.76 Å", "log10_prefactor": 12.9}, {"step": "Rh(hfac)(CO)* → Rh(hfac)* + CO*", "rev-vdW-DF2": [0.27, 0.46, 8.0, 8.9, 9.5], "r²SCAN+rVV10": [0.27, 0.43, 8.4, 9.2, 9.7], "optB88-vdW": [0.27, 0.45, 8.1, 8.9, 9.5], "RPBE": [0.26, 0.47, 7.9, 8.8, 9.4], "bonds_at_the_saddle": "Rh–C 2.78 Å", "log10_prefactor": 12.9}, {"step": "Rh(hfac)* → Rh* + hfac*", "rev-vdW-DF2": [-0.06, 0.33, 8.8, 9.4, 9.8], "r²SCAN+rVV10": [-0.02, 0.31, 9.0, 9.6, 10.0], "optB88-vdW": [-0.07, 0.32, 8.9, 9.5, 9.9], "RPBE": [-0.18, 0.39, 8.2, 8.9, 9.4], "bonds_at_the_saddle": "Rh–O 2.92 Å", "log10_prefactor": 12.3}, {"step": "hfac* → CHC(CF3)O* + CF3CO*", "times": "3/4", "rev-vdW-DF2": [-0.51, 0.6, 7.1, 8.2, 8.9], "r²SCAN+rVV10": [-0.62, 0.58, 7.3, 8.4, 9.1], "optB88-vdW": [-0.46, 0.64, 6.7, 7.9, 8.7], "RPBE": [-0.5, 0.63, 6.8, 7.9, 8.8], "bonds_at_the_saddle": "C–C 1.90 Å", "log10_prefactor": 13.5}, {"step": "CHC(CF3)O* → CC(CF3)O* + H*", "times": "3/4", "rev-vdW-DF2": [0.24, 0.87, 5.6, 7.0, 8.0], "r²SCAN+rVV10": [0.24, 0.91, 5.1, 6.6, 7.7], "optB88-vdW": [0.33, 0.95, 4.7, 6.2, 7.4], "RPBE": [0.16, 0.81, 6.2, 7.5, 8.4], "bonds_at_the_saddle": "C–H 1.56 Å", "log10_prefactor": 14.6}, {"step": "CC(CF3)O* → CF3CO* + C*", "times": "3/4", "rev-vdW-DF2": [-1.2, 0.73, 5.5, 6.8, 7.7], "r²SCAN+rVV10": [-1.4, 0.72, 5.6, 6.9, 7.8], "optB88-vdW": [-1.12, 0.79, 4.9, 6.3, 7.3], "RPBE": [-0.96, 0.8, 4.7, 6.2, 7.2], "bonds_at_the_saddle": "C–C 1.85 Å", "log10_prefactor": 13.2}, {"step": "CO* → CO(g)", "times": "2", "rev-vdW-DF2": [2.12, 2.12, -6.1, -2.3, 0.3], "r²SCAN+rVV10": [2.33, 2.33, -8.4, -4.2, -1.3], "optB88-vdW": [2.06, 2.06, -5.5, -1.8, 0.7], "RPBE": [1.66, 1.66, -1.3, 1.7, 3.7], "log10_prefactor": 16.3}, {"step": "Si* + H* → SiH*", "times": "1/4", "rev-vdW-DF2": [0.24, 0.79, 4.7, 6.2, 7.2], "r²SCAN+rVV10": [0.27, 0.83, 4.2, 5.7, 6.8], "optB88-vdW": [0.19, 0.76, 4.9, 6.3, 7.3], "RPBE": [0.12, 0.72, 5.4, 6.8, 7.7], "bonds_at_the_saddle": "Si–H 1.56 Å", "log10_prefactor": 13.1}, {"step": "hfac* + SiH* + H* → SiH2OC(CF3)(CHC(CF3)(O))*", "times": "1/4", "note": "In DFT further bonds parted beyond its top. No minimum was found for SiH2*, whose pieces stand for it.", "rev-vdW-DF2": [1.4, 1.43, -3.4, -0.7, 1.2], "r²SCAN+rVV10": [1.6, 1.63, -5.5, -2.4, -0.3], "optB88-vdW": [1.25, 1.29, -1.9, 0.5, 2.3], "RPBE": [1.45, 1.48, -4.0, -1.2, 0.8], "bonds_at_the_saddle": "O–Si 1.78 Å", "log10_prefactor": 11.9}, {"step": "SiH2OC(CF3)(CHC(CF3)(O))* + H* → SiH3OC(CF3)(CHC(CF3)(O))*", "times": "1/4", "rev-vdW-DF2": [1.14, 1.27, -0.6, 1.8, 3.5], "r²SCAN+rVV10": [1.3, 1.41, -2.2, 0.5, 2.4], "optB88-vdW": [1.0, 1.17, 0.4, 2.6, 4.2], "RPBE": [1.05, 1.22, -0.2, 2.2, 3.8], "bonds_at_the_saddle": "Si–H 1.58 Å", "log10_prefactor": 12.9}, {"step": "SiH3OC(CF3)(CHC(CF3)(O))* → SiH3OC(CF3)(CHC(CF3)(O))(g)", "times": "1/4", "rev-vdW-DF2": [2.7, 2.7, -8.8, -3.8, -0.4], "r²SCAN+rVV10": [3.39, 3.39, -16.1, -9.9, -5.5], "optB88-vdW": [2.79, 2.79, -9.7, -4.6, -1.0], "RPBE": [0.4, 0.4, 13.0, 13.1, 13.1], "log10_prefactor": 19.9}, {"step": "C* + F* → CF*", "times": "3/4", "rev-vdW-DF2": [0.42, 1.39, -1.5, 1.0, 2.9], "r²SCAN+rVV10": [0.61, 1.61, -3.8, -0.9, 1.2], "optB88-vdW": [0.43, 1.4, -1.6, 1.0, 2.8], "RPBE": [0.3, 1.3, -0.6, 1.8, 3.5], "bonds_at_the_saddle": "C–F 1.83 Å", "log10_prefactor": 13.3}, {"step": "Rh* → Rh(s)", "reaction_energy_eV": {"rev-vdW-DF2": -0.83, "r²SCAN+rVV10": -0.84, "optB88-vdW": -0.76, "RPBE": -0.67}}]}, {"dose": "Si2H6", "sum": "3/2 CF3CO* + 1/2 Si2H6(g) + 3/4 CF* → 3/4 SiH3OC(CF3)(CHC(CF3)(O))(g) + 1/4 Si* + 3/4 F*", "steps": [{"step": "Si2H6(g) → SiHSiH* + 4 H*", "times": "1/2", "note": "No minimum was found for Si2H6*, whose pieces stand for it.", "rev-vdW-DF2": [-7.26, 0.0, 5.0, 5.0, 4.9], "r²SCAN+rVV10": [-8.25, 0.0, 5.0, 5.0, 4.9], "optB88-vdW": [-6.81, 0.0, 5.0, 5.0, 4.9], "RPBE": [-5.8, 0.0, 5.0, 5.0, 4.9]}, {"step": "SiHSiH* → 2 SiH*", "times": "1/2", "rev-vdW-DF2": [-0.04, 1.12, 1.1, 3.2, 4.6], "r²SCAN+rVV10": [-0.03, 1.25, -0.3, 2.1, 3.7], "optB88-vdW": [-0.06, 1.05, 1.9, 3.8, 5.2], "RPBE": [-0.03, 1.16, 0.7, 2.9, 4.4], "bonds_at_the_saddle": "Si–Si 4.09 Å", "log10_prefactor": 13.1}, {"step": "CF* → C* + F*", "times": "3/4", "rev-vdW-DF2": [-0.42, 0.97, 3.3, 5.1, 6.3], "r²SCAN+rVV10": [-0.61, 0.99, 3.1, 4.9, 6.2], "optB88-vdW": [-0.43, 0.96, 3.4, 5.2, 6.4], "RPBE": [-0.3, 1.0, 3.0, 4.8, 6.1], "bonds_at_the_saddle": "C–F 1.83 Å", "log10_prefactor": 13.7}, {"step": "CF3CO* + C* → CC(CF3)O*", "times": "3/4", "rev-vdW-DF2": [1.2, 1.93, -7.2, -3.6, -1.1], "r²SCAN+rVV10": [1.4, 2.11, -9.2, -5.2, -2.5], "optB88-vdW": [1.12, 1.91, -7.0, -3.5, -1.0], "RPBE": [0.96, 1.76, -5.5, -2.2, 0.2], "bonds_at_the_saddle": "C–C 1.85 Å", "log10_prefactor": 13.3}, {"step": "SiH* → Si* + H*", "times": "1/4", "rev-vdW-DF2": [-0.24, 0.55, 7.6, 8.5, 9.2], "r²SCAN+rVV10": [-0.27, 0.56, 7.4, 8.4, 9.1], "optB88-vdW": [-0.19, 0.57, 7.3, 8.3, 9.1], "RPBE": [-0.12, 0.6, 7.0, 8.1, 8.9], "bonds_at_the_saddle": "Si–H 1.56 Å", "log10_prefactor": 13.4}, {"step": "CC(CF3)O* + H* → CHC(CF3)O*", "times": "3/4", "rev-vdW-DF2": [-0.24, 0.63, 5.9, 7.1, 8.0], "r²SCAN+rVV10": [-0.24, 0.67, 5.5, 6.8, 7.7], "optB88-vdW": [-0.33, 0.62, 6.0, 7.2, 8.0], "RPBE": [-0.16, 0.65, 5.7, 6.9, 7.8], "bonds_at_the_saddle": "C–H 1.56 Å", "log10_prefactor": 12.6}, {"step": "CHC(CF3)O* + CF3CO* → hfac*", "times": "3/4", "rev-vdW-DF2": [0.51, 1.11, 0.8, 2.9, 4.4], "r²SCAN+rVV10": [0.62, 1.2, -0.2, 2.1, 3.7], "optB88-vdW": [0.46, 1.1, 1.0, 3.0, 4.5], "RPBE": [0.5, 1.13, 0.6, 2.7, 4.2], "bonds_at_the_saddle": "C–C 1.90 Å", "log10_prefactor": 12.7}, {"step": "hfac* + SiH* + H* → SiH2OC(CF3)(CHC(CF3)(O))*", "times": "3/4", "values": "as above"}, {"step": "SiH2OC(CF3)(CHC(CF3)(O))* + H* → SiH3OC(CF3)(CHC(CF3)(O))*", "times": "3/4", "values": "as above"}, {"step": "SiH3OC(CF3)(CHC(CF3)(O))* → SiH3OC(CF3)(CHC(CF3)(O))(g)", "times": "3/4", "values": "as above"}]}]}, "competing_reactions": {"fastest_steps_of_each_reactant_and_ligand": {"Rh(hfac)(CO)2*": [{"step": "Rh(hfac)(CO)2* → Rh(hfac)(CO)* + CO*", "values": "as above"}, {"step": "Rh(hfac)(CO)2* → Rh(CO)2* + hfac*", "rev-vdW-DF2": [0.1, 0.91, 3.9, 5.5, 6.7], "r²SCAN+rVV10": [0.18, 0.93, 3.6, 5.3, 6.5], "optB88-vdW": [0.1, 0.9, 3.9, 5.5, 6.7], "RPBE": [-0.17, 0.87, 4.2, 5.8, 7.0], "bonds_at_the_saddle": "Rh–O 2.82 Å", "log10_prefactor": 13.5}, {"step": "Rh(hfac)(CO)2* → Rh(CF3C(O)CC(CF3)O)(CO)2* + H*", "rev-vdW-DF2": [0.31, 1.14, 2.6, 4.5, 5.8], "r²SCAN+rVV10": [0.29, 1.2, 2.0, 4.0, 5.4], "optB88-vdW": [0.4, 1.23, 1.7, 3.7, 5.2], "RPBE": [0.28, 1.21, 1.8, 3.9, 5.3], "bonds_at_the_saddle": "C–H 1.62 Å", "log10_prefactor": 14.5}, {"step": "Rh(hfac)(CO)2* → Rh(hfac)(CO)2(g)", "rev-vdW-DF2": [4.26, 4.26, -25.9, -18.0, -12.5], "r²SCAN+rVV10": [5.2, 5.2, -36.0, -26.3, -19.5], "optB88-vdW": [4.24, 4.24, -25.7, -17.8, -12.3], "RPBE": [1.37, 1.37, 4.9, 7.4, 9.2], "log10_prefactor": 19.4}], "CO*": [{"step": "CO* → CO(g)", "values": "as above"}, {"step": "CO* → C* + O*", "rev-vdW-DF2": [0.24, 2.0, -8.6, -5.0, -2.5], "r²SCAN+rVV10": [0.05, 2.01, -8.7, -5.1, -2.5], "optB88-vdW": [0.37, 2.13, -10.0, -6.1, -3.4], "RPBE": [0.64, 2.31, -11.9, -7.7, -4.8], "bonds_at_the_saddle": "C–O 1.87 Å", "log10_prefactor": 12.6}], "hfac*": [{"step": "hfac* → CF3C(O)CC(CF3)O* + H*", "rev-vdW-DF2": [-0.26, 0.57, 8.5, 9.4, 9.9], "r²SCAN+rVV10": [-0.37, 0.54, 8.9, 9.6, 10.2], "optB88-vdW": [-0.17, 0.68, 7.4, 8.4, 9.1], "RPBE": [-0.12, 0.66, 7.6, 8.6, 9.3], "bonds_at_the_saddle": "C–H 1.44 Å", "log10_prefactor": 14.4}, {"step": "hfac* → CHC(CF3)O* + CF3CO*", "values": "as above"}]}, "the_precursor_alone": {"about": "One dose and purge of the precursor on the clean face at 400 °C, in rev-vdW-DF2's simulation.", "gases_given_off_less_taken_up_per_nm2": {"CO(g)": 5.4, "Rh(hfac)(CO)2(g)": -2.6, "HF(g)": 2.6, "CO2(g)": 2.3, "CF3CHO(g)": 0.047, "H2(g)": 0.011}, "left_on_each_nm2": {"CF*": 5.8, "CCF3*": 2.0, "CF3CO*": 0.42, "F*": 0.12}, "one_of_its_routes": "Rh(hfac)(CO)2(g) → Rh(s) + CCF3* + CO2(g) + 2 CO(g) + HF(g) + 2 CF*", "steps": [{"step": "Rh(hfac)(CO)2(g) → Rh(hfac)(CO)2*", "values": "as above"}, {"step": "Rh(hfac)(CO)2* → Rh(hfac)(CO)* + CO*", "values": "as above"}, {"step": "Rh(hfac)(CO)* → Rh(hfac)* + CO*", "values": "as above"}, {"step": "Rh(hfac)* → Rh* + hfac*", "values": "as above"}, {"step": "hfac* → CF3C(O)CC(CF3)O* + H*", "values": "as above"}, {"step": "CF3C(O)CC(CF3)O* → CF2C(O)CC(CF3)O* + F*", "rev-vdW-DF2": [0.01, 0.98, 2.8, 4.6, 5.9], "r²SCAN+rVV10": [-0.07, 1.01, 2.5, 4.4, 5.7], "optB88-vdW": [-0.03, 0.95, 3.2, 4.9, 6.1], "RPBE": [0.15, 1.14, 1.1, 3.2, 4.7], "bonds_at_the_saddle": "C–F 1.89 Å", "log10_prefactor": 13.3}, {"step": "CF2C(O)CC(CF3)O* → CF3C(O)CC(CF)O* + F*", "rev-vdW-DF2": [-0.7, 0.52, 7.9, 8.9, 9.6], "r²SCAN+rVV10": [-0.8, 0.59, 7.2, 8.3, 9.0], "optB88-vdW": [-0.77, 0.44, 8.8, 9.6, 10.2], "RPBE": [-0.77, 0.41, 9.1, 9.9, 10.4], "bonds_at_the_saddle": "C–F 1.91 Å", "log10_prefactor": 13.5}, {"step": "CF3C(O)CC(CF)O* → CF3C(O)CCO* + CF*", "rev-vdW-DF2": [-0.49, 0.87, 4.9, 6.5, 7.6], "r²SCAN+rVV10": [-0.55, 0.91, 4.5, 6.2, 7.3], "optB88-vdW": [-0.39, 0.88, 4.8, 6.4, 7.5], "RPBE": [-0.45, 0.86, 5.0, 6.6, 7.7], "bonds_at_the_saddle": "C–C 2.18 Å", "log10_prefactor": 14.1}, {"step": "CF3C(O)CCO* → CC(CF3)O* + CO*", "rev-vdW-DF2": [-0.71, 0.54, 7.8, 8.7, 9.4], "r²SCAN+rVV10": [-0.74, 0.53, 7.8, 8.8, 9.4], "optB88-vdW": [-0.69, 0.53, 7.8, 8.8, 9.4], "RPBE": [-0.97, 0.52, 7.9, 8.9, 9.5], "bonds_at_the_saddle": "C–C 1.95 Å", "log10_prefactor": 13.5}, {"step": "CC(CF3)O* → CF3CO* + C*", "values": "as above"}, {"step": "CF3CO* → CCF3* + O*", "rev-vdW-DF2": [-0.23, 1.03, 2.4, 4.3, 5.6], "r²SCAN+rVV10": [-0.32, 1.11, 1.6, 3.6, 5.0], "optB88-vdW": [-0.18, 1.01, 2.6, 4.5, 5.8], "RPBE": [-0.13, 1.02, 2.5, 4.4, 5.7], "bonds_at_the_saddle": "O–C 2.08 Å", "log10_prefactor": 13.3}, {"step": "CO* + O* → CO2*", "rev-vdW-DF2": [0.68, 0.94, 2.1, 3.9, 5.1], "r²SCAN+rVV10": [0.67, 1.07, 0.8, 2.8, 4.1], "optB88-vdW": [0.71, 0.95, 2.0, 3.8, 5.0], "RPBE": [0.76, 0.96, 2.0, 3.7, 5.0], "bonds_at_the_saddle": "O–C 1.75 Å", "log10_prefactor": 12.1}, {"step": "CO2* → CO2(g)", "rev-vdW-DF2": [0.43, 0.43, 11.8, 12.6, 13.1], "r²SCAN+rVV10": [0.75, 0.75, 8.4, 9.8, 10.7], "optB88-vdW": [0.4, 0.4, 12.2, 12.9, 13.1], "RPBE": [-0.47, 0.0, 13.0, 13.1, 13.1], "log10_prefactor": 16.4}, {"step": "CO* → CO(g)", "times": "2", "values": "as above"}, {"step": "C* + F* → CF*", "values": "as above"}, {"step": "F* + H* → HF*", "rev-vdW-DF2": [0.45, 0.83, 5.1, 6.6, 7.6], "r²SCAN+rVV10": [0.67, 0.98, 3.6, 5.3, 6.5], "optB88-vdW": [0.47, 0.88, 4.6, 6.1, 7.2], "RPBE": [0.19, 0.82, 5.3, 6.7, 7.7], "bonds_at_the_saddle": "F–H 1.27 Å", "log10_prefactor": 13.9}, {"step": "HF* → HF(g)", "rev-vdW-DF2": [0.21, 0.21, 11.4, 11.7, 11.8], "r²SCAN+rVV10": [0.3, 0.3, 10.5, 10.9, 11.2], "optB88-vdW": [0.23, 0.23, 11.2, 11.5, 11.7], "RPBE": [0.03, 0.03, 13.0, 13.1, 13.1], "log10_prefactor": 13.5}, {"step": "Rh* → Rh(s)", "values": "as above"}]}, "by_thermodynamics": {"about": "Each reactant's most favourable overall reaction by itself or with the film, whatever its rate, among the calculated solids and this network's gases, by rev-vdW-DF2's free energy at 300 °C.", "Rh(hfac)(CO)2": {"reaction": "2/3 Rh(s) + Rh(hfac)(CO)2(g) → 5/3 RhF3(s) + 5 C(s) + 2 CO2(g) + HF(g)", "electronic energy, and free energy at 200, 300 and 400 °C with each gas at 1 bar, in eV": {"rev-vdW-DF2": [-2.34, -3.23, -3.4, -3.56], "r²SCAN+rVV10": [-3.15, -4.04, -4.2, -4.36], "optB88-vdW": [-2.96, -3.85, -4.02, -4.18], "RPBE": [-0.99, -1.88, -2.05, -2.21]}, "agreement": "The functionals agree on the sign at 300 °C, where they differ by up to 2.15 eV, or 63% of its mean size."}, "Si2H6": {"reaction": "4 Rh(s) + Si2H6(g) → 2 Rh2Si(s) + 3 H2(g)", "electronic energy, and free energy at 200, 300 and 400 °C with each gas at 1 bar, in eV": {"rev-vdW-DF2": [-4.72, -5.75, -5.93, -6.13], "r²SCAN+rVV10": [-5.0, -6.02, -6.21, -6.4], "optB88-vdW": [-4.33, -5.35, -5.54, -5.74], "RPBE": [-4.35, -5.38, -5.56, -5.76]}, "agreement": "The functionals agree on the sign at 300 °C, where they differ by up to 0.67 eV, or 12% of its mean size."}}, "decomposition_in_the_gas": {"method": "Single points in Gaussian bases in our DFT code, on PBE0-D3(BJ) structures, for the single steps that a search with the learned potential OrbMol-v2 found likeliest. Saddles have transition-state theory's rates, and bonds that break without one a ceiling, from rejoining at every collision. The rates are for 10 Pa of the vapour in 100 Pa of N2, and are forward ones alone, so less is lost where the products rejoin. Surfaces, chains and routes of several steps aren't counted, and can be far faster. Against 5 measured rates of silanes' and aluminium alkyls' eliminations at high pressure, the rates were off by a mean factor of 18.1 in ωB97M-V, 19.8 in PBE0-D3(BJ) and 86.0 in r²SCAN-D4. As free-energy barriers, in ωB97M-V, 8 differences between them of over 0.2 eV (0.68 on average) were 29% off, and 100% had the right sign. So ωB97M-V missed our pass mark (tenfold, with differences under 50% off and 85% right in sign). No transition metal's rate was checked, nor the slowing at low pressure. These rates aren't in the simulation.", "Rh(hfac)(CO)2": {"fastest_at_400_°C": "Rh(hfac)(CO)2 → Rh(hfac)(CO) + CO", "log10 of a ceiling on the calculated channels' forward rate per second at 200, 300 and 400 °C": {"ωB97M-V": [-3.6, 0.2, 2.9], "PBE0-D3(BJ)": [-6.6, -2.2, 0.8], "r²SCAN-D4": [-8.3, -3.6, -0.4], "ωB97M(2)": [-6.4, -2.1, 1.0], "CCSD(T)": [-5.9, -1.6, 1.3]}}, "Si2H6": {"fastest_at_400_°C": "Si2H6 → SiH4 + SiH2", "doubts": ["Some of these results are doubtful; see the notes after them."], "log10 of the calculated channels' forward rate per second at 200, 300 and 400 °C": {"ωB97M-V": [-7.6, -3.8, -1.2], "PBE0-D3(BJ)": [-9.8, -5.4, -2.5], "r²SCAN-D4": [-9.9, -5.5, -2.6], "ωB97M(2)": [-8.0, -4.1, -1.5], "CCSD(T)": [-8.0, -4.1, -1.5]}, "notes_on_the_results": {"doubts": ["This molecule is one of the check's. At 327 °C and high pressure, ωB97M-V's rate for single molecules is 25 times too fast."]}}}}, "simulated_growth": {"about": "Simulated every 25 °C. Growth is the metal's atoms a nm² in the last cycle, and counts from 0.15. It's unlimited, as in chemical vapour deposition, if it's over 30 or if a dose of the precursor by itself still deposits over a quarter as much after 200 to 1,900 s of it, on the shared steps, which lack any traps or routes that this cycle's add. That deposit may then still be changing, by tenfold or more. What one reactant deposits otherwise is named at about that share, and etching is a net loss of the metal. Such rates assume an endless supply of gas. Self-limited growth needn't be saturated, since the cycle may clear the residues that stop a reactant by itself. A window is where growth is self-limited, the metal's share of the deposit is within 9 at.% of the film's, the precursor doesn't go on depositing with its residues, and no foreign solid is named. One is named only if it's favoured at the end of every dose (in unlimited growth, of the precursor's), among the elements and the incomplete set of compounds, nearly all binary, that were calculated. The face also has to hold over one atom a nm² of each of its foreign elements, even if only in whole ligands, so a solid may be favoured within a window too. Of several, the one that gains most for each of its atoms is named, though another may be more stable. All four functionals put every checked deposition from a halide, a carbonyl or RuO4 too far uphill, by about half of its enthalpy's mean size, so a lack of growth, or etching, may be false even where they agree.", "doubt": "The precursor's carbon has no sink in the model's main runs, so any that stays shuts the face, and limits the growth by assumption. A lack of deposition by the precursor alone, or a window's upper end, is therefore no sign that it's stable. In the other limit, if its carbon can also become graphite with no barrier, which may be too easy, the precursor alone still stops up to 650 °C in rev-vdW-DF2. Other residues, or fragments that don't reach bare C, can still shut the face, so that is no sign of stability either.", "rev-vdW-DF2": {"outcomes": {"50 to 125 °C": "no growth of Rh, with solid SiO2 favoured", "150 to 650 °C": "no growth of Rh, with solid RhSi favoured"}, "°C": [100, 150, 200, 250, 300, 350, 400], "Rh in a cycle": [0, 0, 0, 0, 0, 0, 0], "Rh from the precursor alone, with no sink for its carbon": [0, 0, 0, 0, 0, 0, 0], "Rh from the precursor alone, if its residues can form solids, and its carbon graphite, with no barrier": [0, 0, 0, 0, 0, 0, 0], "C left in broken ligands by its first dose": [7.7, 7.6, 8.8, 9.3, 9.8, 10, 11], "at_400_°C_where_the_cycles_give_no_growth": {"left_on_each_nm2": {"Si*": 18, "CF*": 9.4, "F*": 0.37, "CCF3*": 0.35}}}, "r²SCAN+rVV10": {"outcomes": {"50 to 150 °C": "no growth of Rh, with solid SiO2 favoured", "175 to 650 °C": "no growth of Rh, with solid RhSi favoured"}, "°C": [100, 150, 200, 250, 300, 350, 400], "Rh in a cycle": [0, 0, 0, 0, 0, 0, 0], "Rh from the precursor alone, with no sink for its carbon": [0, 0.014, 0, 0, 0, 0, 0], "Rh from the precursor alone, if its residues can form solids, and its carbon graphite, with no barrier": [0, 0.011, 0, 0, 0, 0, 0], "C left in broken ligands by its first dose": [8.3, 7.8, 8.0, 9.7, 9.6, 9.8, 10], "at_400_°C_where_the_cycles_give_no_growth": {"left_on_each_nm2": {"Si*": 18, "CF*": 9.5, "F*": 0.91}, "most_limiting_step": "The face is still slowly filling with C, of which the doses remove less than they bring."}}, "optB88-vdW": {"outcomes": {"50 to 125 °C": "no growth of Rh, with solid SiO2 favoured", "150 to 175 °C": "no growth of Rh, with solid RhSi favoured", "200 to 300 °C": "no growth of Rh, with solid SiO2 favoured", "325 to 650 °C": "no growth of Rh, with solid RhSi favoured"}, "°C": [100, 150, 200, 250, 300, 350, 400], "Rh in a cycle": [0, 0, 0, 0, 0, 0, 0], "Rh from the precursor alone, with no sink for its carbon": [0, 0, 0, 0, 0, 0, 0], "Rh from the precursor alone, if its residues can form solids, and its carbon graphite, with no barrier": [0, 0, 0, 0, 0, 0, 0], "C left in broken ligands by its first dose": [8.2, 8.4, 9.2, 9.5, 10, 10, 10], "at_400_°C_where_the_cycles_give_no_growth": {"left_on_each_nm2": {"Si*": 17, "CF*": 9.5, "F*": 0.49, "CCF3*": 0.24}}}, "RPBE": {"outcomes": {"50 to 75 °C": "no growth of Rh, with solid SiO2 favoured", "100 to 650 °C": "no growth of Rh, with solid RhSi favoured"}, "°C": [100, 150, 200, 250, 300, 350, 400], "Rh in a cycle": [0, 0, 0, 0, 0, 0, 0], "Rh from the precursor alone, with no sink for its carbon": [0.0099, 0, 0, 0, 0, 0, 0], "Rh from the precursor alone, if its residues can form solids, and its carbon graphite, with no barrier": [0.01, 0, 0, 0, 0, 0, 0], "C left in broken ligands by its first dose": [5.7, 4.7, 10, 9.9, 7.4, 6.4, 5.5], "at_400_°C_where_the_cycles_give_no_growth": {"left_on_each_nm2": {"Si*": 17, "CF*": 9.1, "C*": 0.48, "F*": 0.32}, "most_limiting_step": "The face is still slowly filling with C and F, of which the doses remove less than they bring."}}, "rev-vdW-DF2, if every adsorbate crowds every other": {"50 to 575 °C": "no growth of Rh, with solid C favoured", "600 to 650 °C": "no growth of Rh, with solid RhSi favoured"}}, "one_simulated_cycle": {"about": "Cycle 100 of rev-vdW-DF2's simulation at 400 °C, on each nm². Only the largest amounts are given.", "doses": [{"dose": "Rh(hfac)(CO)2", "gases_given_off_less_taken_up": {}, "left_after_its_purge": {"Si*": 18, "CF*": 9.4, "F*": 0.37, "CCF3*": 0.35}}, {"dose": "Si2H6", "gases_given_off_less_taken_up": {}, "left_after_its_purge": {"Si*": 18, "CF*": 9.4, "F*": 0.37, "CCF3*": 0.35}}]}, "simulated_window_up_to_400_°C": {"rev-vdW-DF2": "none", "r²SCAN+rVV10": "none", "optB88-vdW": "none", "RPBE": "none", "agreement": "No functional has one.", "rev-vdW-DF2, if every adsorbate crowds every other": "none"}}